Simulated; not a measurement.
{"formula": "CaCuP", "space_group": "P6_3/mmc", "property": "point defect", "of": {"defect": "S on P's site"}, "method": {"name": "HSE06 supercell at one k-point, with the atoms held where r²SCAN left them after a search in PBEsol, and corrected for its size", "program": "VASP 6.6.1, with our DFT code for the band gap and the permittivities, and pydefect 0.10.1 for the correction", "known_error": "Twenty donors' levels were 0.13 eV from measured ones on average, but the eight deeper than 0.1 eV were 0.3 off and the worst 1.2; those tests had no host whose gap r²SCAN closes."}, "notes": ["Charges from +1 to −1 were calculated, in a supercell of 48 atoms whose images lie 10.5 Å apart. There, at one mean-value k-point, away from Γ, VASP relaxed eight defect structures with PBEsol, and then, with r²SCAN, the best at each charge that the defect held. A relaxation stops, often at its first step in the second functional, once it is predicted to gain under 4 meV more in the first or 8 meV in the second, and that gain is counted. One that runs out of steps may have up to 50 meV left. The size correction (after Kumagai and Oba) uses a static permittivity of 16.1 to 19.3 by axis, from our DFT code's perturbation theory with r²SCAN. That functional gives this crystal next to no gap, so the permittivity is a rough one, from a coarse k-mesh that avoids the points of high symmetry, and with the response to a field in HSE06.", "A shallow level's depth isn't the hybrid's own, since the model takes its mass and permittivity from the study in r²SCAN."], "caution": "Some of these results are doubtful; see the notes after them.", "structure": {"cell": {"a": 4.01, "c": 7.895}, "sites": [["Ca", "2a", 0, 0, 0], ["Cu", "2c", "1/3", "2/3", 0.25], ["P", "2d", "1/3", "2/3", 0.75]], "relaxed_in": "r²SCAN", "starting_structure": "a calculated one from the Materials Project"}, "values": {"host_band_gap_eV": 0.41, "stable_charges": [1, 0], "transition_levels": [{"charges": "+1/0", "above_valence_band_eV": 0.38, "below_conduction_band_eV": 0.04, "kind": "shallow donor"}]}, "ground_state": {"method": "r²SCAN", "program": "our DFT code", "energy_above_hull_meV_per_atom": 0, "magnetic_order": "none"}, "notes_on_the_results": {"notes": ["VASP then ran HSE06 on two of the defect's structures and on the perfect cell, with the atoms held. Those are the states that were stable in r²SCAN or might become so, and the hybrid hasn't tested any other charge. The valence-band top is the perfect cell's highest level, moved by r²SCAN's step from its k-point to the true top, and the gap of 0.4 eV is HSE06's by our DFT code.", "As the Fermi level rises through the gap, the defect's charge goes from +1 to 0. (+1/0) is shallow: no deeper state of its electron was found, and a hydrogen-like model with a calculated band mass of 0.75 free-electron masses binds it by roughly 0.035 eV. No negative state was found to be stable in the gap.", "Counting from the valence-band top, the study from r²SCAN's energies, in the same gap, has (+1/0) shallow, about 0.035 eV from the conduction-band bottom by a hydrogen-like model.", "At a charge of +1, it has 3 Cu at 2.37 Å and 6 Ca at 3.08 Å, where P had 3 Cu at 2.32 Å and 6 Ca at 3.04 Å.", "In HSE06 some of the charge is in a band at a charge of 0, so that state is left out.", "At a charge of −1 the extra electrons spread widely from each of the search's usual starting structures that settled in PBEsol, whose conduction band lies too low. So four distorted starting structures were relaxed again at a k-point where that band lies 0.12 eV higher. None gave a settled structure with those electrons localised in the gap. A DX centre isn't ruled out.", "These further numbers aren't settled. A state at a charge of 0 isn't counted, since some of the charge is in a band. If it is counted, then by HSE06's own states, at +1 and 0, (+1/0) lies 0.02 eV below the conduction-band bottom. The energy of so spread an electron depends on the cell. At its one k-point, the perfect crystal's lowest empty level lies 0.27 eV above the conduction-band bottom, and the electron gains up to 0.15 eV by exchange with itself.", "With so narrow a gap in r²SCAN the bands are far from parabolic, so the band mass is rough, and so is a shallow level's depth. Only the nearest neighbours are listed, so longer bonds may be left out.", "In r²SCAN the crystal's bands meet or nearly do, so its step to the valence-band top is rough.", "The remaining notes are on the crystal's structure and ground state.", "The ground state's bands, in r²SCAN, touch or overlap only slightly, and that functional can close a real gap."]}, "run_times": {"this_property": ["Our DFT code, r²SCAN single point (6 atoms, 108 k-points): 5 s on 4 vCPUs (AMD EPYC).", "Our DFT code, HSE06 single point with band energies (6 atoms, 196 k-points, bands at 2 k-points): 32 s on 16 vCPUs (AMD EPYC).", "Our DFT code, r²SCAN single point with band energies (6 atoms, 196 k-points, bands at 4 k-points): 7 s on 4 vCPUs (AMD EPYC).", "Our DFT code, r²SCAN DFPT permittivity and Born charges with their ground state (6 atoms, 108 k-points): 2.4 min on 4 vCPUs (AMD EPYC).", "Our DFT code, HSE06 DFPT permittivity and Born charges with their ground state (6 atoms, 108 k-points): 12 min on 16 vCPUs (AMD EPYC).", "Our DFT code, r²SCAN DFPT Γ-point phonons with their ground state (6 atoms, 108 k-points): 7.9 min on 4 vCPUs (AMD EPYC).", "pydefect, finite-size charge corrections, 8 runs: 1 to 3 s each on 4 vCPUs, summing to 16 s.", "Its runs, timed or not, include those on the perfect crystal, and the semilocal search for the defect's structures."]}}